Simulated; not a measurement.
{"formula": "ZrPtGe", "space_group": "F-43m", "property": "infrared spectrum", "method": {"name": "r²SCAN, from the harmonic vibrations at Γ and the Born charges", "program": "dft", "known_error": "In our tests of r²SCAN on 200 measured infrared and Raman lines of 41 crystals, half of the frequencies were within 1.6% and nine in ten within 7%, soft ones worst, but no intensity was compared with a measurement."}, "notes": ["By symmetry, the optical modes are 2T2, seen in both Raman and infrared spectra.", "Only a few kinds of bond are examined in naming a mode's motion, so it may also stretch others.", "The lines are at their harmonic, transverse frequencies. Stability away from Γ wasn't calculated. Intensities are areas, averaged over directions and for a mole of the formula as it's written. A relative one has the largest as 100. Only the main shares of the kinetic energy are given.", "The values leave out spin–orbit coupling.", "The remaining notes are on the crystal's structure and ground state.", "In an intermetallic compound, boride, carbide or silicide of a transition metal, the gap in r²SCAN can be too wide as well as too narrow.", "With spin–orbit coupling a gap in r²SCAN is usually too narrow, so it needn't be nearer the real one than the gap without."], "structure": {"cell": {"a": 6.17}, "sites": [["Zr", "4a", 0, 0, 0], ["Pt", "4c", 0.25, 0.25, 0.25], ["Ge", "4b", 0.5, 0.5, 0.5]], "relaxed_in": "r²SCAN", "starting_structure": "a calculated one from the Alexandria database"}, "values": {"infrared_active_lines": 2, "strongest_line_cm-1": 211, "its_intensity_km_per_mol": 276, "total_intensity_km_per_mol": 472, "highest_polar_longitudinal_frequency_cm-1": 225, "lines": [{"frequency_cm-1": 174, "symmetry": "T2", "relative_intensity": 71, "raman_active": true, "kinetic_energy": "Ge 71%, Pt 29%", "motion": "stretches Pt–Ge"}, {"frequency_cm-1": 211, "symmetry": "T2", "relative_intensity": 100, "raman_active": true, "kinetic_energy": "Zr 75%, Pt 17%"}]}, "ground_state": {"method": "r²SCAN", "program": "dft", "energy_above_hull_meV_per_atom": 0, "magnetic_order": "none"}, "notes_on_the_results": {"notes": ["The Born charges, as means over directions and each element's atoms, are 2.60 for Zr, −3.71 for Pt and 1.10 for Ge. A flat surface's strongest phonon polariton, at which the permittivity is −1, lies at 224 cm⁻¹."]}, "run_times": {"this_property": ["r²SCAN DFPT Γ-point phonons, permittivity and Born charges with their ground state (3 atoms, 6×6×6 k-mesh, further k-points of its own for the field's response): 23 s on 4 vCPUs (Intel Xeon)."]}}